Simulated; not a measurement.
{"formula": "Rb3Bi5Cu2S10", "space_group": "Pnnm", "property": "spin–orbit splittings at the band edges", "method": {"name": "r²SCAN with spin–orbit coupling", "program": "dft", "known_error": "In our tests on 11 semiconductors with no atom heavier than tellurium, r²SCAN's split-off energies were typically 5% under the measured ones (in Carrier and Wei, arXiv:cond-mat/0403409), while its gaps are usually too narrow, and its spin splittings have had only one test against measurement (Sakano et al., arXiv:1205.3005)."}, "notes": ["The bands, and so the gap, were made self-consistent with spin–orbit coupling, with no atom moved.", "The crystal has an inversion, which with time reversal keeps every level twofold, so no band's spins are split.", "Coordinates of k are in the reciprocal axes of the conventional cell.", "The remaining notes are on the crystal's structure and ground state.", "The ground state's band edges weren't searched for again with spin–orbit coupling, so its gap with that may be too wide. The ground state's two gaps alone don't show whether spin–orbit coupling has inverted the bands.", "r²SCAN+rVV10 puts Cu's and Ag's filled d levels too high, so such a compound's gap is typically 0.6 to 1.1 eV too narrow, and can close.", "With spin–orbit coupling a gap in r²SCAN+rVV10 is usually too narrow, unless the bands are inverted, so it needn't be nearer the real one than the gap without."], "caution": "Some of these results are doubtful; see the notes after them.", "structure": {"cell": {"a": 14.574, "b": 17.741, "c": 4.037}, "sites": [["Rb", "2a", 0, 0, 0], ["Rb", "4g", 0.4753, 0.2495, 0], ["Bi", "2c", 0, 0.5, 0], ["Bi", "4g", 0.2637, 0.6061, 0], ["Bi", "4g", 0.2837, 0.9062, 0], ["Cu", "4g", 0.2172, 0.2572, 0], ["S", "4g", 0.095, 0.3615, 0], ["S", "4g", 0.1251, 0.1503, 0], ["S", "4g", 0.2031, 0.7711, 0], ["S", "4g", 0.3313, 0.4664, 0], ["S", "4g", 0.3805, 0.0567, 0]], "relaxed_in": "r²SCAN+rVV10", "starting_structure": "a measured one from the Crystallography Open Database"}, "values": {"r²SCAN_gap_without_the_coupling_eV": 0.79, "r²SCAN_gap_with_the_coupling_eV": 0.36, "valence_top_at": "zone-boundary point k = (0.5, 0.5, 0)", "conduction_bottom_at": "Γ", "valence_spin_splitting_meV": 0, "valence_spin_splitting_coefficient_α_eV_Å": 0, "conduction_spin_splitting_meV": 0, "conduction_spin_splitting_coefficient_α_eV_Å": 0}, "ground_state": {"method": "r²SCAN+rVV10", "program": "dft", "energy_above_hull_meV_per_atom": 1, "magnetic_order": "none"}, "notes_on_the_results": {"notes": ["In so narrow a gap the coupling may have inverted the bands, which this calculation doesn't check.", "Without the coupling, neither edge is a threefold level that lies clear of the other bands, so no split-off energy is given."]}, "run_times": {"this_property": ["r²SCAN single point (40 atoms, 10 k-points): 29 s on 4 vCPUs (Intel Xeon).", "r²SCAN single point (40 atoms, 60 k-points): 20 s on 16 vCPUs (AMD EPYC).", "r²SCAN single point with band energies, 2 runs (40 atoms, 24 k-points): 21 s (bands at 17 k-points) and 50 s (bands at 69 k-points) on 16 vCPUs (AMD EPYC).", "r²SCAN+SOC single point with band energies (40 atoms, 20 k-points, with a search for the band edges over many further k-points): 66 s on 16 vCPUs (Intel Xeon).", "Together these used 44 vCPU-minutes."]}}